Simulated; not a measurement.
{"formula": "YRhP", "space_group": "P-6m2", "property": "optical response and colour of a metal", "method": {"name": "r²SCAN", "program": "dft", "known_error": "In our tests on 21 metals, its reflectance near 633 nm missed the measured one by 4 percentage points in the median, but by 19 to 28 in copper, TiN and AuAl₂, and in an earlier test by 38 in VN."}, "notes": ["The spectrum is that of independent particles, without local fields or spin–orbit coupling. The free electrons' damping isn't calculated, but taken as 0.1 eV. The transitions between bands are smeared by 0.1 eV, and their lifetimes, which would smooth peaks and dips, are left out.", "A reflectance is a flat surface's at normal incidence, and the colour is that of its mirror reflection in daylight. They and ε are means over polarisations. The film is free-standing and has that mean ε, and the sunlight is AM1.5G. The sphere is far smaller than the wavelength, and a value for a range is a mean over photon energy.", "The lowest plasmon is taken as the first energy at which ε₁ rises through zero with an ε₂ under 2, or under 5 if that zero is sharp. The strongest peak of energy loss can lie far higher."], "caution": "The crystal's structure or ground state is in some doubt; see the notes after the results.", "structure": {"cell": {"a": 4.031, "c": 3.953}, "sites": [["Y", "1a", 0, 0, 0], ["Rh", "1d", "1/3", "2/3", 0.5], ["P", "1f", "2/3", "1/3", 0.5]], "relaxed_in": "r²SCAN", "starting_structure": "a calculated one from the Alexandria database"}, "values": {"unscreened_plasma_energy_of_free_electrons_eV": 5.05, "least_unscreened_plasma_energy_over_polarisations_eV": 2.6, "polarisation_of_plasmon_and_onset": "across c", "lowest_plasmon_eV": 3.08, "interband_onset_eV": 0.48, "width_of_clear_window_above_plasmon_eV": 0.0, "reflectance_percent": {"450 nm": 47, "550 nm": 53, "633 nm": 59, "650 nm": 60}, "permittivity_at_633_nm": {"ε1": -6.0, "ε2": 14}, "interband_ε2": {"0.5 eV": 1.2, "0.75 eV": 32, "1 eV": 22, "1.25 eV": 18, "1.5 eV": 22, "2 eV": 13, "3 eV": 4.3, "5 eV": 9.2}, "plasmonic_quality_−ε1/ε2_at_633_nm": 0.42, "colour_CIELAB": {"L*": 78, "a*": 4, "b*": 8, "C*": 9}, "sunlight_absorbed_by_an_opaque_piece_percent": 42, "daylight_through_a_10_nm_film_percent": 38, "width_of_hyperbolic_range_eV": 0.13, "absorption_of_a_small_sphere_in_water_um2_per_um3": {"400 to 700 nm": 31, "700 to 1350 nm": 4.4}, "mean_interband_ε2_from_800_to_2500_nm": 21}, "ground_state": {"method": "r²SCAN", "program": "dft", "energy_above_hull_meV_per_atom": 44, "magnetic_order": "none"}, "notes_on_the_results": {"notes": ["The free electrons' plasma energy is 5.05 eV (5.9 across c and 2.6 along c). The plasmon is given for light polarised across c, where the crystal conducts best. With the transitions between bands, the lowest plasmon lies at 3.08 eV, where that polarisation's ε₁ rises through zero and ε₂, with the free electrons' part, is 3.3. With such a loss a zero counts only if its width is under a fifth of its energy, and this one's width is 0.49 eV. By axis, the lowest plasmons are: 3.08 eV across c and 0.55 eV along c.", "Up to 8 eV, the mean ε₂ of the transitions between bands has local peaks of 39 at 0.8 eV, 23 at 1.4 eV and 9.2 at 5.0 eV. For light polarised across c, the ε₂ of the transitions between bands first reaches 1 at 0.48 eV. It is over 1 at the plasmon, so no clear window, in which it would stay under 1, opens there.", "Between 0.5 and 5 eV, a small sphere of it in water absorbs with its most prominent peak at 2.93 eV, where its cross-section for each volume is 60 μm² per μm³ and ε is −2.5 + 3.9i for the polarisation that absorbs most. The sphere's plasmon needs ε₁ near −3.5 and a small ε₂.", "From 0.99 eV to 1.12 eV the crystal is hyperbolic: ε₁ is negative for one polarisation and positive for another, and in both larger in size than ε₂. The loss matters least at 1.04 eV, where ε is −32 + 28i across c and 21 + 5.8i along c. Its lower end is set by the negative ε₁, and just beyond it ε is −37 + 38i across c. Its upper end is set by the negative ε₁, and just beyond it ε is −23 + 23i across c.", "The remaining notes are on the crystal's structure and ground state.", "Another structure of this formula, one built by analogy with a form of LaRhP, in space group I4_1md, lies 35 meV per atom below the crystal."]}, "run_times": {"this_property": ["r²SCAN single point with independent-particle optics (3 atoms, 11×11×11 k-mesh, 44 bands, k·p interpolation between the k-points): 33 s on 4 vCPUs (Intel Xeon)."]}}